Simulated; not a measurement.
{"formula": "Y2CuAl3", "space_group": "Cm", "property": "magnetic moments under pressure", "method": {"name": "r²SCAN, from cells of slightly less and more volume with the shape and atoms relaxed, at 0 K", "program": "dft", "known_error": "In our tests of r²SCAN on three strongly magnetic metals, the net moment's fall with pressure was within 12% of the measured one in two of them, but three times too small in YFe₂, and in 29 crystals whose d ln m/d ln V was 1 or more, another meta-GGA found no magnetic order in half, and typically differed by a factor of two in the rest."}, "caution": "The crystal's structure or ground state is in some doubt; see the notes after the results.", "values": {"log_moment_slope_with_log_volume": 0.54, "hydrostatic_bulk_modulus_GPa": 81.3}, "structure": {"cell": {"a": 10.401, "b": 4.444, "c": 7.177, "beta": 132.79}, "sites": [["Y", "2a", 0, 0, 0], ["Y", "2a", 0.0795, 0, 0.5789], ["Cu", "2a", 0.3687, 0, 0.5592], ["Al", "2a", 0.374, 0, 0.1804], ["Al", "2a", 0.6868, 0, 0.9732], ["Al", "2a", 0.7107, 0, 0.4053]], "relaxed_in": "r²SCAN", "starting_structure": "a calculated one from the Alexandria database"}, "ground_state": {"method": "r²SCAN", "program": "dft", "energy_above_hull_meV_per_atom": 32, "magnetic_order": "ferromagnetic"}, "notes_on_the_results": {"notes": ["With 2% less and more volume (steps of 0.02 in ln V), and the shape and atoms relaxed, in the same magnetic order, the pressure changes by +1.69 and −1.56 GPa, which is a bulk modulus of 81.3 GPa. Each 1% of volume changes a by 0.37%, b by 0.29% and c by 0.38%, and the angles too.", "The integral of the spin density's size, which is 0.11 μB per atom, changes by −1.28% when squeezed and by +0.89% when stretched, so d ln m/d ln V is 0.54. The net moment changes by −0.006 and +0.004 μB per formula unit.", "The remaining notes are on the crystal's structure and ground state.", "Learned potentials relaxed some other structures of this formula and put them higher, and DFT didn't calculate them, so one may still be lower.", "DFT often gives a metal weak moments that the real one lacks, so this one's may not be real."]}, "run_times": {"this_property": ["r²SCAN relaxation in a fixed cell, 7 runs (6 atoms, 768 k-points, spin-polarised): from 31 s (2 steps) to 60 s (4 steps) on 16 vCPUs (AMD EPYC), summing to 5.1 min."]}}